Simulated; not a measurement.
{"formula": "SrMgRhCu", "space_group": "R3m", "property": "Bader charges", "method": {"name": "r²SCAN, with Bader's analysis of the density", "program": "our DFT code", "known_error": "In our tests on over 100 crystals, our DFT code's and VASP's mean charges of an element differed by 0.01 e in the median, and by about 0.3 e at most, in perchlorates, where our DFT code's match a calculation with all the electrons."}, "notes": ["A Bader charge is not an oxidation state: in a salt it's usually smaller, and in an alloy it also counts how the atoms share the space.", "Our own script averages the atoms' charges, and gives any maximum of the density on a bond between two like atoms of a non-metal or metalloid to those atoms.", "Electrons between the atoms, as in an electride, count as an atom's unless the density has a maximum there."], "values": {"mean_charges_e": {"Sr": 1.34, "Mg": 1.43, "Rh": -1.9, "Cu": -0.86}, "mean_basin_volumes_Å3": {"Sr": 21.8, "Mg": 8.1, "Rh": 35.6, "Cu": 25.0}}, "structure": {"cell": {"a": 4.454, "c": 15.809}, "sites": [["Sr", "3a", 0, 0, 0], ["Mg", "3a", 0, 0, 0.4964], ["Rh", "3a", 0, 0, 0.8101], ["Cu", "3a", 0, 0, 0.1878]], "relaxed_in": "r²SCAN", "starting_structure": "a calculated one from the Alexandria database"}, "ground_state": {"method": "r²SCAN", "program": "our DFT code", "energy_above_hull_meV_per_atom": 74, "magnetic_order": "none"}, "run_times": {"this_property": ["Our DFT code, r²SCAN single point with Bader charges (4 atoms, 2,560 k-points): 29 s on 4 vCPUs (AMD EPYC)."]}}